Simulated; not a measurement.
{"formula": "HfCuSi2", "space_group": "P4/nmm", "property": "vacancy", "of": {"defect": "Si vacancy", "site": ["Si", "2c", 0.25, 0.25, 0.8299], "charge": 0}, "method": {"name": "r²SCAN supercell, relaxed in a fixed cell", "program": "dft", "known_error": "In 25 pure metals the vacancy's energy was 0.3 eV from the measured one on average and up to 1.1 eV off; no alloy or metallic compound was checked, and of magnetic compounds only two oxides, whose O vacancies were 0.3 and 0.9 eV too high."}, "notes": ["It is in a supercell of 64 atoms that repeats every 10.4 Å.", "An element's sites are numbered in the order in which the structure lists them.", "The values leave out spin–orbit coupling."], "caution": "Some of these results are doubtful; see the notes after them.", "values": {"formation_energy_with_its_atom_put_in_its_element_eV": 2.02, "the_same_with_no_atom_moved_eV": 2.15, "element_as": "Si (space group Fd-3m)", "change_of_net_moment_muB": 0.0}, "structure": {"origin_choice": 2, "cell": {"a": 3.661, "c": 8.991}, "sites": [["Hf", "2c", 0.25, 0.25, 0.2662], ["Cu", "2a", 0.75, 0.25, 0], ["Si", "2b", 0.75, 0.25, 0.5], ["Si", "2c", 0.25, 0.25, 0.8299]], "relaxed_in": "r²SCAN", "starting_structure": "a calculated one from the Materials Project"}, "ground_state": {"method": "r²SCAN", "program": "dft", "energy_above_hull_meV_per_atom": 8, "magnetic_order": "none"}, "notes_on_the_results": {"notes": ["Of the sites that DFT relaxed, the cheapest is Si2.", "Relaxing moves the nearest atoms: 4 Cu by 0.11 Å inwards; 4 Hf by 0.02 Å outwards.", "A learned potential (PET-OMat) gave DFT its first guesses, and found no other low minimum by pushing the atoms around this vacancy. Also relaxed: Si1, 0.16 eV higher (its largest move is Si's 0.07 Å).", "The crystal lies above a mixture that has elemental Si, so Si's chemical potential in it may be above the element's, which would raise the energy by as much."]}, "run_times": {"this_property": ["The learned potential PET-OMat, relaxations of a supercell with a vacancy (63 atoms, 2 defect positions): 66 s on 16 vCPUs (AMD EPYC).", "r²SCAN relaxation in a fixed cell (63 atoms, 16 k-points, 5 steps): 4 s on one H100 GPU.", "r²SCAN relaxation in a fixed cell (63 atoms, 16 k-points, 5 steps): 1.8 min on 4 vCPUs (Intel Xeon 6975P-C).", "r²SCAN relaxation in a fixed cell (64 atoms, 16 k-points, 5 steps): 41 s on 16 vCPUs (AMD EPYC).", "r²SCAN single point, 8 runs: from 6 s (8 atoms, 128 k-points) to 3.8 min (63 atoms, 16 k-points) on 4 vCPUs, summing to 13 min.", "r²SCAN single point, 2 runs (63 atoms, 144 k-points): 6 to 7 s each on one H100 GPU.", "Together these used 89 vCPU-minutes and 16 s of an H100.", "Its runs, timed or not, include those on the perfect crystal, but not any shared ones behind its element's energy."]}}